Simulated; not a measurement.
{"formula": "RuPtGaAl", "space_group": "Pmmm", "property": "Mössbauer parameters", "of": {"nucleus": "99Ru"}, "method": {"name": "r²SCAN", "program": "dft", "known_error": "In our tests its isomer shifts missed 11 measured ones by 0.06 mm/s on average, of a range of 1.9."}, "notes": ["The parameters are for atoms at rest. Velocities are for the γ ray of 89.4 keV. The coupling is eQVzz, for the excited level's tabulated quadrupole moment Q of +231 mb (Stone, IAEA, INDC(NDS)-0833, 2021).", "The isomer shift is against Ru metal, from the density at the nucleus by a straight line that is fitted to the measured shifts of 11 sites. Four of those are complex ions, which we calculated in salts of our own choice. We haven't compared this nucleus's calculated couplings with measured ones.", "Spin–orbit coupling is left out, which can move the gradients at and beside Pt. In our tests it moved some heavy elements' by next to nothing, and Bi's in Bi₂Se₃ by over half."], "structure": {"cell": {"a": 3.15, "b": 4.16, "c": 4.207}, "sites": [["Ru", "1a", 0, 0, 0], ["Pt", "1g", 0, 0.5, 0.5], ["Ga", "1f", 0.5, 0.5, 0], ["Al", "1d", 0.5, 0, 0.5]], "relaxed_in": "r²SCAN", "starting_structure": "a calculated one from the Alexandria database"}, "values": {"sites": {"Ru": {"isomer_shift_mm_per_s": -0.64, "quadrupole_coupling_mm_per_s": 0.22, "Vzz_1e21_V_per_m2": 2.84, "asymmetry": 0.07, "Vzz_axis": "along a"}}}, "ground_state": {"method": "r²SCAN", "program": "dft", "energy_above_hull_meV_per_atom": 17, "magnetic_order": "none"}, "notes_on_the_results": {"notes": ["By Löwdin's projections, Ru's d orbitals hold 7.63 electrons, and dxy + dx²−y² − (dxz + dyz)/2 − dz² is +0.09, with z along the axis of Vzz. These counts move charge from anions to cations, so they compare only between sites with like neighbours, and to about 0.03 electron. A positive imbalance makes Vzz more positive, but uneven p orbitals, which aren't counted, often outweigh it."]}, "run_times": {"this_property": ["r²SCAN single point with electric field gradients, 2 runs (4 atoms): 13 s (7,056 k-points) and 21 s (18,050 k-points) on 16 vCPUs (AMD EPYC).", "r²SCAN single point (4 atoms, 3,630 k-points): 23 s on 4 vCPUs (AMD EPYC).", "Together these used 11 vCPU-minutes."]}}